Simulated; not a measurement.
{"title": "First ligand exchange, on hydroxylated anatase TiO₂(001), with 4.7 terminal OH per nm²: TiF₄ binds at O–H and loses F as HF", "sort": "first ligand exchange", "process": "Steps of this sort occur in a precursor's half-cycle of atomic layer deposition. These molecules and this surface are one of many combinations that were calculated for comparison, and need not be a working process.", "equation": "O–H* + TiF₄ → O–TiF₃* + HF", "notation": "A star marks what is bound to the surface.", "surface": "hydroxylated anatase TiO₂(001), with 4.7 terminal OH per nm²", "molecules": ["TiF₄, titanium tetrafluoride", "HF, hydrogen fluoride"], "series": [{"series": "on several surfaces: TiF₄ binds at X–H and loses F as HF", "what_changes": "the surface", "here": "hydroxylated anatase TiO₂(001), with 4.7 terminal OH per nm²"}, {"series": "on hydroxylated anatase TiO₂(001), with 4.7 terminal OH per nm²: TiL₄ binds at O–H and loses L as HL", "what_changes": "the ligand L", "here": "F"}, {"series": "on hydroxylated anatase TiO₂(001), with 4.7 terminal OH per nm²: TiF₄ loses one F after another, the first as it arrives from the gas", "what_changes": "the number of ligands already lost", "here": 0}], "method": {"slab": "The slab was cut from the bulk crystal, with 4 trilayers, of which the lowest 2 are held. Split water has opened every third row of its Ti–O–Ti bridges, at places that were sought with the learned potential PET-MAD and ranked in r²SCAN+rVV10. Its back has the same ending, which is held too. The cell has r²SCAN+rVV10's own lattice constants. The spacing of the opened rows is this cell's, and the slab leaves out the real clean face's reconstruction. One OH in six gives no hydrogen bond. For this record DFT relaxed all but the 63 held atoms of the slab's 126 (Ti₃₆H₁₂O₇₈), in a periodic cell of 11.33 by 11.33 Å at 90° (1.28 nm²) that is 27.5 Å high.", "dft": "Plane-wave PAW DFT in our DFT code, with a cutoff of 570 eV (around which the plane waves fade out), a 2×2 mesh of k-points shifted from Γ by 0.5 and 0.5 of a step, Gaussian smearing of 0.01 eV and a dipole correction. Each gas is one molecule in a box, at the same cutoff. Structures were converged on r²SCAN+rVV10's own forces, to 0.03 eV/Å unless a doubt says otherwise, by our optimiser, in which a learned potential only chooses the next point. Each energy is then a single point with a search for lower electronic states, magnetic ones included. The values in HSE06-D3(BJ), rev-vdW-DF2, RPBE and ωB97M-V are such single points on r²SCAN+rVV10's structures, and not those methods' own minima or saddles. RPBE has no dispersion term, so can put a state that dispersion binds, as it does a large adsorbed molecule, far too high.", "search": "Paths were searched with the potential PET-MAD (PET-MAD-S 1.6, learned from r²SCAN without spin), with D3(BJ) added. From 26 choices of reacting atoms it relaxed 229 poses with the bonds half made, tried to climb from 35 of them to saddles, and drove the bonds from 20 other starts, and found 17 paths, repeats included. The choices were of these sorts: at an OH bonded to one Ti, with that group's own hydrogen; at an OH bonded to one Ti, with the proton of a neighbour, an OH bonded to one Ti; at an OH bonded to one Ti, with that group's own hydrogen, from a start that also touches an OH bonded to one Ti; at an OH bonded to one Ti, with that group's own hydrogen, from a start that also touches an O atom bonded to three Ti. A second learned potential made 177 further searches for saddles and relaxed 200 poses of the adsorbed gas. 8 of the lowest paths were then tried in DFT. The record gives one that runs downhill from the gas if there is one, and otherwise the lowest, preferring those without side reactions. Each saddle has a negative curvature in DFT, and was followed down on both sides. A lower path, or another reaction altogether, may exist. Any barrier between the gas and the path's start wasn't searched for in DFT.", "zero_point_terms": "They are harmonic, from the vibrations of 11 atoms at and around the reacting bonds, with all the others held. Each is for r²SCAN+rVV10's own states, and needn't suit a method whose value is between others.", "warnings": "The optimiser's points go through the program's interface for dynamics, which can warn of a trajectory's energy whenever the search jumps to an unrelated structure. A real change of electronic state at a given structure shows against its single point, and is then listed as a doubt."}, "known_errors": ["This sort of step missed our check against measurements. Against 4 measured apparent activation energies, of silanes with silica's OH and of water with Al–CH₃, with zero-point terms added, r²SCAN+rVV10 was off by 0.27 eV on average (31% of their mean size), and too low in 2. On the same structures the error was 0.26 eV (30%) in HSE06-D3(BJ), 0.28 eV (33%) in rev-vdW-DF2, 0.48 eV (56%) in RPBE. Of 5 differences over 0.3 eV between those cases, r²SCAN+rVV10 had the right sign in 3, and was off by 0.45 eV (55%) on average. One reference was measured in supercritical CO₂, and one is our slope through two measured rates. No barrier of a metal precursor, or on a nitride, was checked. As a rough test of energies, one molecule's ligand exchanges in r²SCAN+rVV10 released this share of a whole cycle's measured heat, which includes the film's condensation: 72% for Al₂O₃.", "In 97 random steps of this kind, searched with one potential, a second search with twice the tries found a path more than 0.1 eV lower, or one with no barrier, in 16, where barriers averaged 0.9 eV. Three slower ones hadn't ended, and neither search can find a mechanism that wasn't among its routes.", "On our structures, mostly of non-metals, VASP's single points repeated 133 of r²SCAN+rVV10's barriers to 0.008 eV on average (1% of their mean size), and 159 reaction energies to 0.012 eV (1%). A finer k-mesh moved such values by under 0.01 eV on average (under 1%), and by 0.17 eV at most.", "Energies are electronic ones, extrapolated to no smearing, with no zero-point, thermal or entropy terms and no spin–orbit coupling. They hold for this slab and coverage, and the slab's size wasn't varied for this case."], "doubts": ["Some of these results are doubtful; see the notes after them."], "reacting_bonds": {"site_and_mechanism": "at an OH bonded to one Ti, with the proton of a neighbour, an OH bonded to one Ti", "bonds_to_form": ["H121–F128", "Ti127–O123"], "bonds_to_break": ["O116–H121"], "pairs_that_the_search_drew_together": ["H126–O116"], "bonds_free_to_break_or_stay": ["Ti127–F128", "O123–H126"]}, "outcome": "One saddle was found on the path. The path's largest rise is from the adsorbed complex to the products apart.", "values": [{"quantity": "barrier, for a part of the step", "definition": "The energy of the saddle less that of the adsorbed complex. The path itself starts 0.31 eV above the latter, and no barrier between those two was calculated.", "eV": {"r²SCAN+rVV10": 0.5, "HSE06-D3(BJ)": 0.43, "rev-vdW-DF2": 0.37, "RPBE": 0.2, "ωB97M-V": 0.59}, "agreement": "The slab's 4 methods with dispersion span 0.22 eV, or 44% of r²SCAN+rVV10's value.", "zero_point_term_to_add_eV": {"r²SCAN+rVV10": -0.09}}, {"quantity": "saddle's energy from the gas, for a part of the step", "definition": "The energy of the saddle less that of the reactants apart. It's negative where the saddle lies below the gas's level.", "eV": {"r²SCAN+rVV10": -0.63, "HSE06-D3(BJ)": -0.62, "rev-vdW-DF2": -0.38, "RPBE": 0.33, "ωB97M-V": -0.48}, "agreement": "The slab's 4 methods with dispersion agree on the sign, and span 0.25 eV, or 40% of r²SCAN+rVV10's value. RPBE, without dispersion, has the opposite sign to r²SCAN+rVV10.", "zero_point_term_to_add_eV": {"r²SCAN+rVV10": -0.03}}, {"quantity": "reverse barrier, for a part of the step", "definition": "The energy of the saddle less that of the path's end.", "eV": {"r²SCAN+rVV10": 0.09, "HSE06-D3(BJ)": 0.13, "rev-vdW-DF2": 0.09, "RPBE": 0.18, "ωB97M-V": 0.15}, "agreement": "The slab's 4 methods with dispersion span 0.06 eV.", "zero_point_term_to_add_eV": {"r²SCAN+rVV10": -0.04}}, {"quantity": "largest rise", "definition": "Each method's own largest rise from one state to a later one, between the reactants and the products, among the states that it calculated. In r²SCAN+rVV10 it's from the adsorbed complex to the products apart.", "eV": {"r²SCAN+rVV10": 0.87, "HSE06-D3(BJ)": 0.65, "rev-vdW-DF2": 0.67, "RPBE": 0.38, "ωB97M-V": 0.77}, "agreement": "The slab's 4 methods with dispersion span 0.22 eV, or 25% of r²SCAN+rVV10's value.", "zero_point_term_to_add_eV": {"r²SCAN+rVV10": -0.08}}, {"quantity": "adsorption energy", "definition": "The energy of the adsorbed complex less that of the reactants apart. It's negative where the gas binds, before it reacts. Only places near the reacting sites were searched.", "eV": {"r²SCAN+rVV10": -1.13, "HSE06-D3(BJ)": -1.05, "rev-vdW-DF2": -0.75, "RPBE": 0.13, "ωB97M-V": -1.07}, "agreement": "The slab's 4 methods with dispersion agree on the sign, and span 0.38 eV, or 34% of r²SCAN+rVV10's value. RPBE, without dispersion, has the opposite sign to r²SCAN+rVV10.", "zero_point_term_to_add_eV": {"r²SCAN+rVV10": 0.06}}, {"quantity": "reaction energy", "definition": "The energy of the products apart less that of the reactants apart. It's negative where the step releases energy. The surface after was relaxed from this path's end, and may not be in its lowest form.", "eV": {"r²SCAN+rVV10": -0.26, "HSE06-D3(BJ)": -0.4, "rev-vdW-DF2": -0.08, "RPBE": 0.38, "ωB97M-V": -0.3}, "agreement": "The slab's 4 methods with dispersion agree on the sign, and span 0.32 eV, or 123% of r²SCAN+rVV10's value. RPBE, without dispersion, has the opposite sign to r²SCAN+rVV10.", "zero_point_term_to_add_eV": {"r²SCAN+rVV10": -0.02}}, {"quantity": "reaction energy to the lowest product found", "definition": "The same equation's energy, to the lowest product of a separate search over sites and conformers, which a learned potential proposed and DFT relaxed. No path to that product was calculated. This case's series take this value. Its route or site, before it relaxed: at an OH bonded to one Ti, with the proton of a neighbour, an OH bonded to one Ti. In it O118 is bonded to H122, Ti104 and Ti127; O119 is bonded to Ti108 and Ti127; H122 is bonded to O118; Ti127 is bonded to F128, F130, O119, F131 and O118.", "eV": {"r²SCAN+rVV10": -0.34, "HSE06-D3(BJ)": -0.46, "rev-vdW-DF2": -0.15, "RPBE": 0.35, "ωB97M-V": -0.33}, "agreement": "The slab's 4 methods with dispersion agree on the sign, and span 0.31 eV, or 91% of r²SCAN+rVV10's value. RPBE, without dispersion, has the opposite sign to r²SCAN+rVV10."}, {"quantity": "reaction energy before anything leaves", "definition": "The energy of the path's end less that of the reactants apart.", "eV": {"r²SCAN+rVV10": -0.71, "HSE06-D3(BJ)": -0.75, "rev-vdW-DF2": -0.47, "RPBE": 0.15, "ωB97M-V": -0.63}, "agreement": "The slab's 4 methods with dispersion agree on the sign, and span 0.28 eV, or 39% of r²SCAN+rVV10's value. RPBE, without dispersion, has the opposite sign to r²SCAN+rVV10.", "zero_point_term_to_add_eV": {"r²SCAN+rVV10": 0.01}}, {"quantity": "desorption energy of what leaves", "definition": "The energy of the products apart less that of the path's end. It includes the surface's relaxation afterwards, and no barrier to it was searched for.", "eV": {"r²SCAN+rVV10": 0.45, "HSE06-D3(BJ)": 0.35, "rev-vdW-DF2": 0.39, "RPBE": 0.23, "ωB97M-V": 0.33}, "agreement": "The slab's 4 methods with dispersion agree on the sign, and span 0.12 eV, or 27% of r²SCAN+rVV10's value. RPBE, without dispersion, has the same sign as r²SCAN+rVV10.", "zero_point_term_to_add_eV": {"r²SCAN+rVV10": -0.03}}], "notes": ["Where two minima follow each other on the path, the saddle between them wasn't located. They can differ in conformation or in bonding.", "No rate is given, since the barrier or the vibrations that were calculated don't support one."], "states": {"about": "All of these are r²SCAN+rVV10's, unless a key names another method. An atom's number is its place in the cell, and a bonded neighbour is any atom within about 1.3 times the sum of the covalent radii, which at a saddle can be a mere contact. Energies count from the surface before the step, with any arriving gas far away. An imaginary wavenumber is from DFT's curvature along a direction that the optimiser's model gave, so its size is a lower limit. Stiff vibrations are the harmonic ones above 1300 cm⁻¹, of the atoms around the reacting bonds alone. A slab's gap and edges are those of the whole thin slab at its k-points, surface states and underside included, so they aren't the material's own. Those points omit Γ, so they can overstate even the slab's gap, and serve only to compare states. Where a molecule has no bound empty level, its LUMO is a state of its box. The dipole is the whole cell's, and is positive where its positive end is on top.", "in_order": [{"state": "the surface before the step", "is": "a minimum", "lengths_Å": {"O116–H121": 1.0, "H126–O116": 3.07, "O123–H126": 0.96}, "stiff_vibrations_per_cm": [3009, 3817], "bonded_neighbours_Å": {"O116": "H121 1.00, Ti105 1.77", "H121": "O116 1.00", "O123": "H126 0.96, Ti106 1.85", "H126": "O123 0.96"}, "bader_charges_e": {"O116": -1.17, "H121": 0.66, "O123": -1.17, "H126": 0.61}, "gap_eV": {"r²SCAN+rVV10": 3.1, "HSE06-D3(BJ)": 4.25}, "band_edges_from_the_vacuum_eV": {"r²SCAN+rVV10": {"highest_filled": -8.0, "lowest_empty": -4.9}, "HSE06-D3(BJ)": {"highest_filled": -8.79, "lowest_empty": -4.54}}, "dipole_e_Å": 0.01}, {"state": "the arriving gas", "is": "a molecule of TiF₄", "lengths_Å": {"Ti127–F128": 1.75}, "bonded_neighbours_Å": {"Ti127": "F129 1.75, F131 1.75, F130 1.75, F128 1.75", "F128": "Ti127 1.75"}, "bader_charges_e": {"Ti127": 2.42, "F128": -0.61}, "homo_lumo_gap_eV": {"r²SCAN+rVV10": 6.94, "HSE06-D3(BJ)": 8.61}}, {"state": "the adsorbed complex", "is": "a minimum off the path, the lowest that was found with the gas whole, which may lie at another site", "energy_eV": -1.13, "lengths_Å": {"Ti127–F128": 1.91, "Ti127–O119": 2.25, "Ti127–O116": 2.25}, "stiff_vibrations_per_cm": [2979, 3467], "bonded_neighbours_Å": {"O116": "H121 1.00, Ti105 1.84, Ti127 2.25", "O119": "H122 1.00, Ti108 1.84, Ti127 2.25", "Ti127": "F131 1.76, F130 1.76, F129 1.78, F128 1.91, O119 2.25, O116 2.25", "F128": "Ti127 1.91"}, "bader_charges_e": {"O116": -1.22, "O119": -1.22, "Ti127": 2.47, "F128": -0.73, "sum over the atoms from the gas": -0.11}, "gap_eV": {"r²SCAN+rVV10": 3.11, "HSE06-D3(BJ)": 4.26}, "dipole_e_Å": -0.53, "other_bonds_since_the_reactants": "O116–Ti127 and O119–Ti127 formed"}, {"state": "the path's start", "is": "a minimum", "energy_eV": -0.82, "lengths_Å": {"H121–F128": 1.77, "Ti127–O123": 2.07, "O116–H121": 0.98, "H126–O116": 1.55, "Ti127–F128": 1.82, "O123–H126": 1.01}}, {"state": "intermediate 1", "is": "a minimum", "energy_eV": -0.74, "lengths_Å": {"H121–F128": 1.81, "Ti127–O123": 2.04, "O116–H121": 0.98, "H126–O116": 1.5, "Ti127–F128": 1.85, "O123–H126": 1.02}}, {"state": "the saddle", "is": "a saddle", "energy_eV": -0.63, "lengths_Å": {"H121–F128": 1.67, "Ti127–O123": 1.98, "O116–H121": 0.99, "H126–O116": 1.15, "Ti127–F128": 1.88, "O123–H126": 1.26}, "angles_deg": {"O116–H121–F128": 137, "Ti127–F128–H121": 118, "F128–Ti127–O123": 83, "H126–O123–Ti127": 108}, "imaginary_wavenumber_per_cm": 421, "stiff_vibrations_per_cm": [1681, 3331], "bonded_neighbours_Å": {"O116": "H121 0.99, H126 1.15, Ti105 1.90", "H121": "O116 0.99", "O123": "Ti106 1.83, Ti127 1.98", "H126": "O116 1.15", "Ti127": "F129 1.75, F131 1.79, F130 1.81, F128 1.88, O123 1.98", "F128": "Ti127 1.88"}, "bader_charges_e": {"O116": -1.23, "H121": 0.67, "O123": -1.18, "H126": 0.65, "Ti127": 2.45, "F128": -0.71}, "gap_eV": {"r²SCAN+rVV10": 3.06, "HSE06-D3(BJ)": 4.21}, "dipole_e_Å": -0.62}, {"state": "intermediate 2", "is": "a minimum", "energy_eV": -0.68, "lengths_Å": {"H121–F128": 1.4, "Ti127–O123": 1.89, "O116–H121": 1.04, "H126–O116": 0.99, "Ti127–F128": 1.95, "O123–H126": 1.71}}, {"state": "the path's end", "is": "a minimum", "energy_eV": -0.71, "lengths_Å": {"H121–F128": 1.07, "Ti127–O123": 1.82, "O116–H121": 1.28, "H126–O116": 0.97, "Ti127–F128": 2.11, "O123–H126": 2.72}, "stiff_vibrations_per_cm": [1394, 1703, 3727], "bonded_neighbours_Å": {"O116": "H126 0.97, Ti105 1.88", "H121": "F128 1.07", "O123": "Ti106 1.79, Ti127 1.82", "H126": "O116 0.97", "Ti127": "F129 1.76, F131 1.77, F130 1.82, F128 2.11, O123 1.82", "F128": "H121 1.07, Ti127 2.11"}, "bader_charges_e": {"O116": -1.2, "H121": 0.71, "O123": -1.09, "H126": 0.63, "Ti127": 2.43, "F128": -0.75}, "gap_eV": {"r²SCAN+rVV10": 3.08, "HSE06-D3(BJ)": 4.24}, "dipole_e_Å": -0.43}, {"state": "the surface after the step", "is": "a minimum", "lengths_Å": {"Ti127–O123": 1.87, "H126–O116": 0.97, "O123–H126": 3.41}, "stiff_vibrations_per_cm": [3749], "bonded_neighbours_Å": {"O116": "H126 0.97, Ti105 1.96, Ti127 2.02", "O123": "Ti106 1.78, Ti127 1.87", "H126": "O116 0.97", "Ti127": "F130 1.79, F131 1.79, F129 1.80, O123 1.87, O116 2.02"}, "bader_charges_e": {"O116": -1.21, "O123": -1.12, "H126": 0.62, "Ti127": 2.44}, "gap_eV": {"r²SCAN+rVV10": 3.07, "HSE06-D3(BJ)": 4.23}, "band_edges_from_the_vacuum_eV": {"r²SCAN+rVV10": {"highest_filled": -8.41, "lowest_empty": -5.34}, "HSE06-D3(BJ)": {"highest_filled": -9.22, "lowest_empty": -4.99}}, "dipole_e_Å": -0.3, "other_bonds_since_the_reactants": "O116–Ti127 formed"}, {"state": "the leaving gas", "is": "a molecule of HF", "lengths_Å": {"H121–F128": 0.92}, "stiff_vibrations_per_cm": [4092], "bonded_neighbours_Å": {"H121": "F128 0.92", "F128": "H121 0.92"}, "bader_charges_e": {"H121": 0.72, "F128": -0.72}, "homo_lumo_gap_eV": {"r²SCAN+rVV10": 9.74, "HSE06-D3(BJ)": 10.74}}]}, "structures": {"about": "Positions in Å of the reacting groups and the atoms that hold them, with the vacuum along +z. The slab is periodic in its plane, so two bonded atoms may be printed a cell apart. The minima and saddles are r²SCAN+rVV10's.", "the path's start": "Ti105 -0.02 6.12 15.47; Ti106 0.00 1.47 15.53; O116 -0.08 5.00 16.89; H121 0.58 5.04 17.62; O123 0.02 2.48 17.14; H126 -0.19 3.45 17.04; Ti127 1.23 2.13 18.78; F128 1.33 3.94 18.79; F129 0.08 1.64 20.00; F130 2.87 2.05 19.54; F131 1.67 0.69 17.80", "the saddle": "Ti105 0.00 6.07 15.44; Ti106 -0.01 1.45 15.53; O116 0.05 4.86 16.90; H121 0.78 4.88 17.57; O123 -0.02 2.47 17.05; H126 -0.08 3.72 16.90; Ti127 0.75 2.10 18.84; F128 1.54 3.79 18.59; F129 -0.09 2.59 20.28; F130 2.43 1.43 18.99; F131 0.04 0.46 18.71", "the path's end": "Ti105 0.01 6.09 15.45; Ti106 -0.02 1.42 15.54; O116 -0.18 5.05 17.01; H121 0.68 4.52 17.80; O123 -0.05 2.30 17.10; H126 -1.08 4.81 17.27; Ti127 0.50 2.09 18.82; F128 1.33 3.99 18.47; F129 -0.52 2.93 19.99; F130 2.26 1.69 19.06; F131 -0.08 0.45 19.09"}, "notes_on_the_results": {"doubts": ["O116–H121 parted between intermediate 2 and the path's end, where no saddle was located, so the saddles given are those of other parts of the step."]}, "run_times": ["search for the step's paths with the learned potential PET-MAD and D3(BJ) (131 atoms): 6,970 s on 16 vCPUs (AMD EPYC).", "first guesses at the step's saddles with the learned potential PET-MAD and D3(BJ) (131 atoms): 457 s on 16 vCPUs (AMD EPYC).", "searches for saddles and their ends with a learned potential, and not DFT, 3 runs (131 atoms): 23 to 211 s each on one shared H100.", "turning groups about their bonds, with no energies: 3 s on 4 vCPUs (AMD EPYC).", "relaxations with a learned potential, and not DFT, 2 runs (129 to 131 atoms): 34 to 43 s each on one shared H100.", "checks of the proposed structures with the learned potential PET-MAD and D3(BJ), 2 runs (131 atoms): 84 to 343 s each on 8 vCPUs (AMD EPYC, Intel Xeon).", "r²SCAN+rVV10 relaxation in our DFT code, with the learned potential PET-MAD choosing the steps, 12 runs (126 to 131 atoms): 108 to 757 s each on 16 vCPUs (AMD EPYC, Intel Xeon).", "r²SCAN+rVV10 single point in our DFT code, with a search for lower electronic states, 17 runs (126 to 131 atoms): 224 to 560 s each on 16 vCPUs (AMD EPYC, Intel Xeon).", "r²SCAN+rVV10 relaxation of a molecule in our DFT code, with the learned potential PET-MAD choosing the steps, 2 runs (2 to 5 atoms): 19 to 21 s each on 8 vCPUs (AMD EPYC).", "r²SCAN+rVV10 single point of a molecule in our DFT code, with a search for lower electronic states, 2 runs (2 to 5 atoms): 20 to 26 s each on 8 vCPUs (AMD EPYC, AMD EPYC 9755).", "r²SCAN+rVV10 search for saddles and their ends in our DFT code, with the learned potential PET-MAD choosing the steps (131 atoms): 9,712 s on 16 vCPUs (AMD EPYC).", "search for the lowest product with the learned potential PET-MAD and D3(BJ) (131 atoms): 704 s on 16 vCPUs (AMD EPYC).", "rev-vdW-DF2 single point in our DFT code, with a search for lower electronic states, 2 runs (126 to 129 atoms): 142 to 149 s each on 16 vCPUs (AMD EPYC, Intel Xeon).", "RPBE single point in our DFT code, with a search for lower electronic states, 2 runs (126 to 129 atoms): 102 to 212 s each on 16 vCPUs (AMD EPYC, Intel Xeon).", "HSE06-D3(BJ) single point in our DFT code, with a search for lower electronic states (129 atoms): 40 s on one H100.", "ωB97M-V single point in our DFT code, with a search for lower electronic states, 2 runs (126 to 129 atoms): 112 to 115 s each on one H100.", "rev-vdW-DF2 single point of a molecule in our DFT code, with a search for lower electronic states, 2 runs (2 to 5 atoms): 16 to 26 s each on 8 vCPUs (Intel Xeon).", "RPBE single point of a molecule in our DFT code, with a search for lower electronic states, 2 runs (2 to 5 atoms): 10 to 13 s each on 8 vCPUs (Intel Xeon).", "HSE06-D3(BJ) single point of a molecule in our DFT code, with a search for lower electronic states, 2 runs (2 to 5 atoms): 20 to 28 s each on 8 vCPUs (AMD EPYC).", "ωB97M-V single point of a molecule in our DFT code, with a search for lower electronic states, 2 runs (2 to 5 atoms): 46 to 53 s each on 8 vCPUs (AMD EPYC).", "HSE06-D3(BJ) single point in our DFT code, with a search for lower electronic states (126 atoms): 1,609 s on 16 vCPUs (AMD EPYC).", "a run of our DFT code that needed more memory (126 atoms): 5,175 s on 16 vCPUs (Intel Xeon).", "rev-vdW-DF2 single points on 4 structures in our DFT code, with a search for lower electronic states (131 atoms): 1,354 s on 16 vCPUs (Intel Xeon).", "RPBE single points on 4 structures in our DFT code, with a search for lower electronic states (131 atoms): 1,053 s on 16 vCPUs (Intel Xeon).", "HSE06-D3(BJ) single points on 4 structures in our DFT code, with a search for lower electronic states (131 atoms): 153 s on one H100.", "ωB97M-V single points on 4 structures in our DFT code, with a search for lower electronic states (131 atoms): 476 s on one H100.", "r²SCAN+rVV10 force constants by finite differences in our DFT code, 5 runs (126 to 131 atoms): 1,516 to 6,948 s each on 16 vCPUs (AMD EPYC, Intel Xeon).", "r²SCAN+rVV10 force constants by finite differences in our DFT code, 2 runs (2 to 5 atoms): 37 to 144 s each on 8 vCPUs (Intel Xeon)."]}